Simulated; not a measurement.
{"formula": "C26H28CoF2N4O10", "space_group": "P-1", "property": "effective masses", "method": {"name": "r²SCAN+rVV10 without spin–orbit coupling or phonons, as the bare bands' conductivity masses, averaged over each edge's carriers at 300 K", "program": "The DFT code and BoltzTraP2 26.3.1"}, "notes": ["A carrier's mass is the harmonic mean over directions.", "The distance to the next band is the least at one k-point, among the states within 0.1 eV of the edge.", "A density-of-states mass is that of one band with both spins which would hold as many carriers.", "The moments are held in their order, which a real crystal may have lost at 300 K. Another order, even of nearly the same energy, can halve or double a heavy mass.", "Values are capped at 50 mₑ. A heavier mass is only rough, and the interpolation's noise can make it far too light.", "Coordinates of k are in the reciprocal axes of the conventional cell.", "The remaining notes are on the crystal's structure and ground state.", "Without a U, the gap in r²SCAN+rVV10 of a compound with moments on an open d shell can be several times too narrow.", "r²SCAN+rVV10 can choose the wrong magnetic order, or give one to a crystal that really has none."], "caution": "Some of these results are doubtful; see the notes after them.", "values": {"electron_mass_mₑ": "over 50", "electron_masses_by_direction_mₑ": {"along [1−10]": "over 50", "at 4° from [110]": "over 50", "at 4° from the normal to the ab plane": "over 50"}, "electron_density_of_states_mass_mₑ": 12, "effective_density_of_conduction_states_at_300_K_per_cm3": 1e+21, "conduction_bottom_at": "zone-boundary point k = (0, 0.5, 0)", "distance_to_the_next_conduction_band_of_its_spin_eV": 0.47, "distance_to_the_conduction_bottom_of_the_other_spin_eV": 0.49, "hole_mass_mₑ": "over 50", "hole_masses_by_direction_mₑ": {"at 4° from [1−10]": "over 50", "at 4° from [110]": "over 50", "normal to the ab plane": "over 50"}, "hole_density_of_states_mass_mₑ": 15, "effective_density_of_valence_states_at_300_K_per_cm3": 1.4e+21, "valence_top_at": "zone-boundary point k = (0, 0.5, 0.5)", "distance_to_the_next_valence_band_of_its_spin_eV": 0.02, "distance_to_the_valence_top_of_the_other_spin_eV": 0.31}, "structure": {"cell": {"a": 7.164, "b": 7.157, "c": 14.401, "alpha": 81.41, "beta": 77.01, "gamma": 63.77}, "sites": [["N", "2i", 0.0585, 0.9406, 0.1411], ["N", "2i", 0.4489, 0.9439, 0.6278], ["H", "2i", 0.0324, 0.3395, 0.9369], ["H", "2i", 0.1366, 0.9198, 0.4003], ["H", "2i", 0.1371, 0.5846, 0.8614], ["H", "2i", 0.1495, 0.5085, 0.5241], ["H", "2i", 0.1876, 0.2624, 0.0071], ["H", "2i", 0.2445, 0.0235, 0.8029], ["H", "2i", 0.3013, 0.6174, 0.9982], ["H", "2i", 0.3688, 0.898, 0.0972], ["H", "2i", 0.4333, 0.8826, 0.2613], ["H", "2i", 0.4034, 0.7281, 0.9077], ["H", "2i", 0.4595, 0.5336, 0.7426], ["H", "2i", 0.4699, 0.4939, 0.5741], ["H", "2i", 0.4276, 0.0746, 0.428], ["H", "2i", 0.484, 0.8634, 0.6905], ["Co", "1a", 0, 0, 0], ["C", "2i", 0.0281, 0.4462, 0.3343], ["C", "2i", 0.0393, 0.425, 0.2383], ["C", "2i", 0.0765, 0.048, 0.6907], ["C", "2i", 0.1175, 0.9235, 0.3273], ["C", "2i", 0.0982, 0.0417, 0.7848], ["C", "2i", 0.1421, 0.5644, 0.7877], ["C", "2i", 0.1507, 0.5256, 0.5973], ["C", "2i", 0.233, 0.3863, 0.1638], ["C", "2i", 0.2452, 0.9131, 0.159], ["C", "2i", 0.253, 0.0278, 0.6086], ["C", "2i", 0.2804, 0.9039, 0.2506], ["C", "2i", 0.323, 0.5367, 0.7209], ["C", "2i", 0.3272, 0.5167, 0.6259], ["O", "2i", 0.1446, 0.2113, 0.96], ["O", "2i", 0.2036, 0.4447, 0.0781], ["O", "2i", 0.2121, 0.0911, 0.5274], ["O", "2i", 0.285, 0.7498, 0.9631], ["O", "2i", 0.4124, 0.2957, 0.1867], ["F", "2i", 0.1948, 0.4467, 0.3627]], "relaxed_in": "r²SCAN+rVV10", "starting_structure": "a measured one from the Crystallography Open Database"}, "ground_state": {"method": "r²SCAN+rVV10", "program": "dft", "energy_above_hull_meV_per_atom": 189, "magnetic_order": "ferromagnetic", "kind_of_order_is_decided_in_this_method": false}, "notes_on_the_results": {"notes": ["Electrons, whose edge lies at the zone-boundary point k = (0, 0.5, 0): 68 mₑ along [1−10], 760 at 4° from [110] and 1500 at 4° from the normal to the ab plane, with a harmonic mean of 180. Their density-of-states mass, that of one band with both spins which would hold as many carriers as all their valleys do, is 11.8 mₑ. At the edge's own wavevector, the next band of its spin lies 0.54 eV higher. Among the states within 0.1 eV of the edge, that vertical distance falls to about 0.47 eV. The other spin's edge lies about 0.49 eV higher.", "The valence band comes within 0.02 eV of its top at the zone-boundary point k = (0, 0.5, 0) too.", "Holes, whose edge lies at the zone-boundary point k = (0, 0.5, 0.5): 240 mₑ at 4° from [1−10], 1800 at 4° from [110] and 20000 normal to the ab plane, with a harmonic mean of 640. Their band comes within 0.02 eV of that edge at the zone-boundary point k = (0, 0.5, 0), where the gap counts as direct. Their density-of-states mass, that of one band with both spins which would hold as many carriers as all their valleys do, is 14.8 mₑ. At the edge's own wavevector, the next band of its spin lies 0.04 eV lower. Among the states within 0.1 eV of the edge, that vertical distance falls to about 0.02 eV. The other spin's edge lies about 0.31 eV lower.", "HSE06 puts the conduction bottom at zone-boundary point k = (0.5, 0.5, 0), so the electrons' masses may differ from these.", "HSE06 puts the valence top at zone-boundary point k = (0, 0.5, 0), so the holes' masses may differ from these.", "The gap of these bands, 1.89 eV, is well under HSE06's, 4.28, but HSE06 can overstate the gaps of such compounds, so either may be the nearer.", "The remaining notes are on the crystal's structure and ground state.", "Its volume ends 6% smaller than in the measured structure from which it began. The calculation leaves out thermal and zero-point expansion.", "The magnetic order is undecided, since the lowest states are too close to rank with confidence. The spins lie 7.2 Å or more apart and hardly couple, so they would be paramagnetic at all but the lowest temperatures."], "on_the_method": {"known_error": "We have no test on magnets or on crystals of molecules or on bands as narrow as its electrons' and holes', whose masses depend strongly on the functional, and whose real carriers often hop as small polarons."}}, "run_times": {"this_property": ["r²SCAN+rVV10 single point with band energies, 5 runs (71 atoms, 72 k-points, spin-polarised): from 46 s (bands at 1 k-point) to 5.5 min (bands at 320 k-points) on 16 vCPUs, summing to 12 min.", "BoltzTraP2, band interpolation and Boltzmann transport (71 atoms, 6 bands, 52 irreducible k-points): 3 s on 4 vCPUs (AMD EPYC).", "Together these used 3.2 vCPU-hours."]}}